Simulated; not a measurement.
{"formula": "K3Li2VF8", "space_group": "P-3m1", "property": "relaxed structure and formation energy", "method": {"name": "r²SCAN+U (U = 1 eV on V)", "program": "dft", "known_error": "On oxides and halides with a U in our tests, it missed measured formation enthalpies by 0.03 eV per atom and volumes by 1% on average. Its competing phases and elements may have used any of our builds. Put on one zero, their energies agreed within 0.13 meV per atom in nine of ten, but about one magnetic run in fifty ended in another state."}, "notes": ["A learned potential took the relaxation's first steps, and DFT finished it. No distortion of lower symmetry was looked for, except any that an order of spins or orbitals brings, so the crystal may be unstable against one.", "The hull is built from a list of measured and predicted phases of these elements, in the same method. Most of those were relaxed by a learned potential and then loosely by DFT, which in a few left the potential's cell as it was.", "The energies of the metals with a U, and of O₂, F₂ and Cl₂, each have a shift that is fitted to measured formation enthalpies.", "In our tests on fluorides of Cr and Co, the method favoured the metal's higher valence by about 0.2 eV per metal atom, which bears on the energy above the hull.", "A label such as K1 counts that element's sites, in the structure's order.", "The formation energy is relative to bcc K, bcc Li, V's fitted energy and F₂'s fitted energy.", "Our list of phases has no other structure of this formula, so none was compared.", "In our tests on five chlorides and bromides, the gap in r²SCAN with a U was up to 1.5 eV too narrow. We have tested no fluoride, whose gap may be several eV too narrow.", "r²SCAN+U can choose the wrong magnetic order, or give one to a crystal that really has none."], "caution": "Some of these results are doubtful; see the notes after them.", "structure": {"cell": {"a": 5.605, "c": 7.405}, "sites": [["K", "1a", 0, 0, 0], ["K", "2d", "1/3", "2/3", 0.3355], ["Li", "2d", "1/3", "2/3", 0.7782], ["V", "1b", 0, 0, 0.5], ["F", "2d", "1/3", "2/3", 0.0097], ["F", "6i", 0.1619, 0.8381, 0.6536]], "relaxed_in": "r²SCAN+U (U = 1 eV on V)", "before_relaxation": {"source": "a calculated one from the Alexandria database", "space_group": "P-3m1", "cell": {"a": 5.741, "c": 7.573}, "sites": [["K", "1a", 0, 0, 0], ["K", "2d", "1/3", "2/3", 0.3268], ["Li", "2d", "1/3", "2/3", 0.7733], ["V", "1b", 0, 0, 0.5], ["F", "2d", "1/3", "2/3", 0.0054], ["F", "6i", 0.161, 0.839, 0.6532]]}}, "values": {"formation_energy_eV_per_atom": -3.107, "energy_above_hull_meV_per_atom": 71, "band_gap_eV": 1.79, "gap_is_direct": false, "least_direct_gap_eV": 1.87, "density_g_per_cm3": 2.75, "volume_Å3_per_atom": 14.39, "magnetic_order": "ferromagnetic", "kind_of_order_is_decided_in_this_method": false, "net_moment_μB_per_formula_unit": 2.0, "dimensions_of_bonding": 3, "is_polar": false, "nearest_neighbours_Å": {"Li–F": 1.71, "V–F": 1.94, "K–F": 2.41}, "neighbours": {"K1": "12 F (6 at 3.01 and 6 at 3.24 Å)", "K2": "10 F (1 at 2.41, 6 at 2.80 and 3 at 2.88 Å)", "Li": "4 F (1 at 1.71 and 3 at 1.90 Å) [LiF₄ tetrahedron, uneven bonds, angles 98 to 119°]", "V": "6 F at 1.94 Å [VF₆ octahedron]", "F1": "1 Li at 1.71 Å and 4 K (1 at 2.41 and 3 at 3.24 Å)", "F2": "1 Li at 1.90 Å, 1 V at 1.94 Å and 4 K (2 at 2.80, 1 at 2.88 and 1 at 3.01 Å)"}, "shortest_distances_of_other_pairs_Å": {"K–Li": 3.28, "K–V": 3.46, "Li–V": 3.84}, "lowest_mixture_of_other_formulas": [{"formula": "K2LiVF6", "space_group": "Fm-3m", "share_of_atoms": 0.714, "formation_energy_eV_per_atom": -3.225, "structure_is_from": "the Materials Project"}, {"formula": "KF", "space_group": "Fm-3m", "share_of_atoms": 0.143, "formation_energy_eV_per_atom": -2.939, "structure_is_from": "the Materials Project"}, {"formula": "LiF", "space_group": "Fm-3m", "share_of_atoms": 0.143, "formation_energy_eV_per_atom": -3.182, "structure_is_from": "the Materials Project"}], "energy_above_that_mixture_meV_per_atom": 71}, "notes_on_the_results": {"notes": ["Another state ties with parallel spins, which are shown by convention.", "The lowest orders that were compared lie within 1 meV per magnetic atom of each other, so in this method the crystal would order only below about 10 K, if at all, unless other pairs of spins couple more strongly.", "Through its 4 F, Li shares corners with 3 V. Through its 6 F, V shares corners with 6 Li. That count leaves out K.", "The magnetic order is undecided, since the lowest states are too close to rank with confidence.", "The gap depends on the order: in r²SCAN+U and on the same k-points, another state, with opposed spins and no net moment, has a gap that is 0.07 eV wider.", "Occupations of the d shells' natural orbitals, out of 1 for each spin, with U = 1 eV on V: V, majority 0.99 × 2, 0.20 × 2, 0.12 and minority 0.18 × 2, 0.09, 0.08 × 2.", "The electrons with a U may settle in several states, and this is the lowest that a search found in this cell.", "The band gap is indirect, from L to Γ. Both edges of the gap belong to the majority spin. The least direct gap within one spin lies at L."]}, "run_times": {"relaxation_and_ground_state": ["The learned potential PET-OMat, first guess at the structure, which DFT may not use (14 atoms): 9 s on 4 vCPUs (AMD EPYC).", "r²SCAN+U single point, 7 runs (spin-polarised): from 7 s (14 atoms, 36 k-points, light settings) to 18 s (28 atoms, 32 k-points, light settings) on 4 vCPUs (Intel Xeon), summing to 76 s.", "r²SCAN+U single point, 5 runs (spin-polarised): from 9 s (14 atoms, 240 k-points) to 30 s (28 atoms, 144 k-points) on 16 vCPUs (Intel Xeon), summing to 78 s.", "r²SCAN+U search for the lowest filling of the orbitals, 2 runs (14 atoms, 18 k-points, spin-polarised, light settings): 12 to 35 s each on 4 vCPUs (Intel Xeon).", "r²SCAN+U relaxation (14 atoms, 48 k-points, spin-polarised, 6 steps): 10 s on 16 vCPUs (Intel Xeon).", "r²SCAN+U single point (14 atoms, 48 k-points, light settings): 11 s on 4 vCPUs (Intel Xeon).", "r²SCAN+U single point with band energies, 2 runs (14 atoms, 288 k-points, spin-polarised): 6 s (bands at 21 k-points) and 45 s (bands at 39 k-points) on 16 vCPUs.", "Together these used 47 vCPU-minutes."]}}